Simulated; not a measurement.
{"material": "amorphous Ge₁₁As₆Se₇₄Te₉", "family": "selector and phase-change alloys", "design": {"base": "Se", "second": "Ge", "second_percent": 11, "third": "As", "third_percent": 6, "fourth": "Te", "fourth_percent": 9}, "nominal_atomic_percent": {"As": 6.0, "Ge": 11.0, "Se": 74.0, "Te": 9.0}, "method": "One cell of this glass, which learned potentials quenched from the melt and DFT then relaxed. One cell's values scatter about the glass's. The melts were cooled under a load, which was chosen to bring six trial glasses near their measured densities. So fast a quench leaves more disorder than a real glass has, and the composition may really crystallise or unmix. The cells were relaxed in r²SCAN+rVV10 at one k-point, without spin, first by VASP and then more tightly by our DFT code, which moved this cell's atoms by up to 0.46 Å. The density, the neighbours, the spectrum and HSE06's levels are our DFT code's, of the cells as it left them. The moduli, the formation energy and any dielectric constant are VASP's, of the cells as VASP had left them. A cell counts as relaxed if no force is over 0.15 eV/Å. A learned potential proposes how the ions follow a strain or a field, and directions in which it slides are pinned. That can leave one cell's modulus a fifth too high. The moduli are Voigt's averages, an upper bound. Neighbours are counted within 0.4 Å of the sum of their covalent radii but not across four-membered rings, and their means are over the atoms. The mean bond length averages each kind of bond's median. The formation energy is from the elements' crystals and molecules, whose runs had their own cutoff and k-meshes, with no correction. The electrons' responses are plain r²SCAN's. The spectrum is our DFT code's, of independent electrons on a 2×2×2 mesh, with the empty bands raised by HSE06's shift. Tauc's line is fitted where α is 100,000 to 400,000 per cm. The index is at 1550 nm, from that spectrum alone. The index leaves out the defects' absorption, below the Tauc gap or under 0.25 eV in r²SCAN. From that cut up to the foot of the range of Tauc's fit, or to 0.2 eV above the cut if that is higher, ε₂ is capped by a curve of Tauc's form, (1 − cut/E)², which is scaled to meet the spectrum there, so that ε₂ falls to zero with no step. That shape is a choice. The cut, and the share of ε₂ that the cap keeps, are the whole glass's. A nearly gapless cell's index can be a fifth from the others'. In plain r²SCAN this cell's gap is 0.31 eV at Γ, but 0.20 eV on the spectrum's mesh, so a gap at Γ overstates its band gap.", "check_against_measurements": {"summary": "Against measurements on chalcogenide films and glasses, this method's mean error, and its root-mean-square error in a change, were: density 3% low and 4% (32 cases, and 1 with no value); Young's modulus 14% low and 20% (32 cases); index 7% high and 11% (18 cases); dielectric constant κ 4% high and 24% (8 cases, and 2 with no value); Tauc gap 22% low and 29% (27 cases). Over amorphous materials of all sorts, they were 1% high and 2% for 50 bond lengths, and 1% high and 13% for 53 coordination numbers. Between like materials the Tauc gap did no better than predicting no change. There were too few cases to judge dielectric constant κ. No formation energy or thermal conductivity was compared. The check didn't have the cap on the spectrum, or our DFT code's relaxation, spectra and levels, so the errors with those are untested.", "properties": {"density": {"bar": "met", "least_change_taken_as_resolved": "10%"}, "Young's modulus": {"bar": "missed, with an error in a change of 20%, against a bar of 13% and 44% for predicting no change", "least_change_taken_as_resolved": "22%"}, "refractive index": {"bar": "missed, with an error in a change of 11%, against a bar of 3.5% and 22% for predicting no change", "least_change_taken_as_resolved": "13%"}, "mean bond length": {"bar": "missed, with an error in a change of 2.7% among films, against a bar of 2% and 22% for predicting no change", "least_change_taken_as_resolved": "4%"}, "mean coordination number": {"bar": "missed, with an error in a change of 13% (15% among films), against a bar of 10% and 69% for predicting no change", "least_change_taken_as_resolved": "17%"}}, "failed": {"Tauc gap, between like materials": "an error in a change of 29%, against a bar of 9% and 24% for predicting no change"}}, "atoms_in_the_cell": {"As": 6, "Ge": 11, "Se": 74, "Te": 9}, "density_g_per_cm3": 4.405, "youngs_modulus_gpa": null, "mean_coordination": 2.3, "mean_bond_length_angstrom": 2.412, "formation_energy_ev_per_atom": -0.029, "refractive_index": 2.694, "tauc_gap_ev": 1.615, "bulk_modulus_gpa": null, "shear_modulus_gpa": null, "hse06_gap_between_levels_at_gamma_ev": 0.624, "failures": ["It gave no response to a field. As VASP had left it, its gap in r²SCAN is under 0.25 eV, which is too narrow for a finite field."], "structure_from_the_learned_potential": {"cubic_cell_side_angstrom": 14.626, "positions_angstrom": {"As": [[5.258, 5.333, 0.214], [8.272, 1.403, 11.751], [7.434, 10.497, 13.468], [8.203, 7.388, 4.604], [14.102, 1.691, 9.6], [10.837, 2.137, 8.977]], "Ge": [[10.716, 7.87, 7.981], [10.709, 13.634, 12.935], [12.665, 12.72, 0.493], [8.866, 0.396, 5.765], [2.051, 0.257, 5.203], [8.674, 8.861, 10.548], [8.05, 3.512, 6.961], [4.36, 0.697, 2.249], [8.61, 12.161, 4.694], [6.185, 10.902, 8.991], [11.568, 7.455, 4.961]], "Se": [[0.909, 0.516, 2.84], [5.984, 12.742, 7.503], [4.91, 6.541, 4.079], [10.664, 1.934, 5.559], [10.836, 13.597, 10.539], [13.679, 7.213, 3.825], [7.034, 5.733, 3.322], [0.994, 9.564, 8.614], [9.165, 3.619, 4.839], [0.313, 9.091, 6.425], [2.979, 5.333, 0.95], [0.253, 10.714, 2.759], [14.585, 5.574, 5.189], [10.861, 11.572, 14.079], [5.883, 2.991, 10.134], [10.704, 3.024, 1.102], [8.654, 14.458, 9.969], [2.99, 0.164, 7.636], [2.845, 13.814, 11.511], [4.832, 11.237, 10.946], [4.339, 14.534, 4.45], [5.238, 9.12, 7.746], [12.738, 0.003, 13.724], [5.488, 2.941, 14.604], [6.737, 10.782, 5.239], [11.172, 2.108, 11.453], [14.299, 4.323, 0.465], [3.601, 12.571, 7.487], [8.518, 10.949, 9.471], [13.698, 12.925, 10.583], [3.418, 10.303, 4.758], [9.906, 10.854, 3.188], [11.5, 5.974, 6.812], [4.69, 13.79, 0.416], [8.583, 7.262, 8.826], [9.373, 4.021, 8.883], [2.41, 1.879, 1.647], [6.479, 12.325, 12.177], [5.504, 9.985, 0.163], [12.238, 13.709, 2.581], [10.086, 7.067, 3.165], [14.327, 10.965, 0.501], [10.839, 9.4, 6.166], [12.254, 4.739, 1.578], [9.668, 12.984, 6.661], [13.504, 0.433, 7.647], [5.811, 1.102, 11.514], [1.468, 1.013, 12.327], [2.258, 8.351, 5.287], [6.353, 5.161, 7.202], [1.864, 12.39, 13.028], [7.033, 8.467, 12.185], [4.554, 5.471, 12.525], [6.555, 4.808, 11.435], [2.316, 2.864, 11.298], [1.58, 2.747, 9.001], [11.993, 11.737, 3.79], [0.17, 11.26, 11.713], [12.849, 3.48, 8.627], [3.677, 4.639, 4.349], [7.096, 1.348, 7.017], [0.569, 7.576, 9.785], [1.452, 2.57, 5.771], [10.757, 4.361, 12.13], [8.64, 14.563, 13.641], [8.08, 14.244, 3.654], [11.972, 9.051, 9.659], [2.767, 7.675, 1.298], [10.776, 8.553, 11.6], [14.403, 7.935, 13.734], [6.175, 2.253, 2.127], [0.55, 13.03, 5.263], [7.075, 9.219, 3.474], [2.083, 8.466, 13.837]], "Te": [[14.314, 5.582, 12.859], [14.412, 3.235, 3.904], [2.791, 11.132, 2.422], [2.501, 6.158, 8.777], [4.256, 3.783, 6.775], [14.454, 12.688, 7.832], [4.58, 7.605, 9.745], [9.115, 4.051, 14.013], [6.028, 11.979, 1.639]]}}, "structure_relaxed_by_dft": {"cubic_cell_side_angstrom": 14.591, "positions_angstrom": {"As": [[4.994, 5.191, 0.275], [8.197, 1.494, 11.604], [7.292, 10.405, 13.512], [8.339, 7.373, 4.539], [14.076, 1.729, 9.763], [10.852, 2.248, 8.946]], "Ge": [[10.86, 7.916, 8.031], [10.567, 13.609, 12.761], [12.408, 12.743, 0.474], [8.864, 0.426, 5.76], [2.136, 0.237, 5.357], [8.734, 8.891, 10.566], [8.061, 3.599, 6.856], [4.305, 0.659, 2.329], [8.674, 12.11, 4.713], [6.306, 10.87, 8.923], [11.787, 7.47, 5.031]], "Se": [[0.933, 0.362, 3.127], [6.049, 12.685, 7.387], [5.061, 6.511, 3.874], [10.715, 1.914, 5.566], [10.77, 13.659, 10.389], [13.867, 7.19, 3.838], [7.25, 5.685, 3.236], [1.092, 9.802, 8.54], [9.295, 3.647, 4.798], [0.528, 9.118, 6.358], [2.683, 5.132, 0.865], [0.042, 11.15, 2.975], [0.294, 5.663, 5.246], [10.601, 11.61, 14.033], [5.727, 3.075, 10.043], [10.5, 2.924, 0.976], [8.615, 14.447, 9.842], [2.922, 14.56, 7.772], [2.735, 13.584, 11.62], [4.883, 11.186, 10.816], [4.367, 14.291, 4.468], [5.488, 9.023, 7.682], [12.682, 14.497, 13.464], [5.382, 2.814, 14.561], [6.807, 10.695, 5.081], [11.129, 2.362, 11.44], [14.052, 3.981, 14.585], [3.68, 12.389, 7.444], [8.618, 10.971, 9.463], [14.02, 12.911, 10.522], [3.444, 10.426, 4.403], [10.175, 10.926, 3.292], [11.71, 6.008, 6.892], [4.612, 13.814, 0.415], [8.722, 7.291, 8.828], [9.359, 4.08, 8.808], [2.315, 1.925, 2.064], [6.459, 12.255, 12.152], [5.313, 9.95, 0.203], [11.938, 14.06, 2.369], [10.316, 7.018, 3.235], [13.606, 10.738, 0.905], [11.047, 9.448, 6.224], [12.198, 4.51, 1.353], [9.556, 12.969, 6.764], [13.53, 0.455, 7.743], [5.762, 1.136, 11.368], [1.433, 0.793, 12.633], [2.557, 8.476, 5.344], [6.39, 5.263, 7.143], [2.023, 11.849, 12.883], [7.037, 8.402, 12.117], [4.482, 5.516, 12.513], [6.461, 4.838, 11.402], [2.415, 2.608, 11.676], [1.649, 2.688, 9.359], [11.953, 12.337, 3.951], [14.589, 11.043, 11.637], [12.96, 3.476, 8.572], [3.772, 4.667, 4.218], [7.061, 1.461, 6.9], [0.677, 7.823, 9.787], [1.499, 2.575, 6.004], [10.497, 4.543, 12.131], [8.571, 0.027, 13.499], [8.142, 14.174, 3.65], [12.008, 9.185, 9.717], [2.431, 7.503, 1.23], [10.821, 8.633, 11.652], [14.129, 7.736, 13.484], [6.112, 2.226, 2.143], [0.693, 12.749, 5.545], [7.368, 9.221, 3.3], [1.837, 8.223, 13.66]], "Te": [[13.999, 5.42, 12.485], [14.419, 3.3, 4.174], [2.445, 10.664, 2.091], [2.437, 6.347, 8.634], [4.235, 3.96, 6.705], [13.969, 12.511, 7.774], [4.61, 7.6, 9.654], [8.823, 4.003, 13.952], [5.972, 11.987, 1.572]]}}, "structure_as_vasp_had_left_it": {"cubic_cell_side_angstrom": 14.607, "positions_angstrom": {"As": [[5.113, 5.334, 0.27], [8.243, 1.393, 11.692], [7.351, 10.472, 13.42], [8.261, 7.388, 4.616], [14.077, 1.636, 9.663], [10.816, 2.136, 8.914]], "Ge": [[10.824, 7.887, 8.005], [10.631, 13.533, 12.854], [12.56, 12.733, 0.534], [8.887, 0.416, 5.785], [2.111, 0.29, 5.194], [8.678, 8.877, 10.518], [8.034, 3.567, 6.916], [4.398, 0.727, 2.267], [8.686, 12.125, 4.741], [6.128, 10.813, 8.93], [11.699, 7.457, 4.991]], "Se": [[0.996, 0.394, 2.882], [5.904, 12.729, 7.52], [4.981, 6.538, 4.068], [10.696, 1.952, 5.557], [10.748, 13.487, 10.462], [13.725, 7.205, 3.706], [7.14, 5.704, 3.34], [1.036, 9.558, 8.583], [9.216, 3.653, 4.825], [0.421, 9.132, 6.355], [2.799, 5.302, 0.906], [0.236, 11.331, 3.09], [0.165, 5.639, 5.047], [10.787, 11.531, 14.124], [5.846, 3.053, 10.105], [10.63, 2.91, 1.034], [8.616, 14.367, 9.919], [2.917, 0.134, 7.653], [2.767, 13.743, 11.529], [4.748, 11.095, 10.874], [4.391, 14.45, 4.441], [5.304, 9.001, 7.65], [12.716, 14.513, 13.546], [5.485, 2.955, 14.601], [6.795, 10.75, 5.166], [11.165, 2.175, 11.417], [14.17, 4.211, 0.22], [3.531, 12.513, 7.387], [8.465, 10.929, 9.375], [13.872, 12.855, 10.613], [3.521, 10.264, 4.637], [10.143, 10.905, 3.295], [11.74, 6.004, 6.865], [4.758, 13.868, 0.381], [8.692, 7.227, 8.821], [9.392, 4.034, 8.832], [2.41, 1.956, 1.861], [6.348, 12.267, 12.091], [5.465, 9.998, 0.22], [12.013, 13.999, 2.451], [10.177, 6.995, 3.238], [14.006, 10.879, 0.894], [10.926, 9.419, 6.19], [12.212, 4.603, 1.492], [9.619, 12.983, 6.766], [13.529, 0.31, 7.699], [5.786, 1.141, 11.467], [1.46, 0.987, 12.446], [2.343, 8.33, 5.235], [6.304, 5.172, 7.249], [2.009, 12.179, 12.991], [7.018, 8.425, 12.126], [4.551, 5.53, 12.521], [6.549, 4.853, 11.432], [2.367, 2.797, 11.416], [1.542, 2.748, 9.119], [11.991, 12.216, 3.964], [0.123, 11.116, 11.786], [12.889, 3.382, 8.541], [3.682, 4.687, 4.307], [7.094, 1.399, 6.986], [0.514, 7.563, 9.729], [1.375, 2.558, 5.826], [10.646, 4.381, 12.119], [8.591, 14.491, 13.568], [8.155, 14.193, 3.67], [11.961, 9.213, 9.66], [2.562, 7.648, 1.246], [10.772, 8.702, 11.607], [14.229, 7.912, 13.6], [6.196, 2.311, 2.16], [0.767, 12.831, 5.479], [7.26, 9.243, 3.398], [1.927, 8.394, 13.716]], "Te": [[14.072, 5.57, 12.672], [14.377, 3.27, 3.903], [2.696, 10.968, 2.348], [2.448, 6.142, 8.718], [4.215, 3.81, 6.725], [14.164, 12.444, 7.888], [4.529, 7.564, 9.677], [8.977, 3.94, 13.975], [6.128, 12.054, 1.56]]}}, "notes_on_the_results": {"why_null": "Values of youngs_modulus_gpa, bulk_modulus_gpa and shear_modulus_gpa that aren't known to be sound are left out."}, "run_times": ["melt and quench on a learned NEP in LAMMPS, and an anneal on PET-MAD-S 1.6, 6 runs (100 atoms): 685 to 764 s each on 4 vCPUs (Intel Xeon).", "r²SCAN+rVV10 relaxation in our DFT code, 6 runs (100 atoms): 143 to 477 s each on 8 vCPUs (AMD EPYC, Intel Xeon).", "r²SCAN optical spectrum and HSE06 levels in our DFT code, 6 runs (100 atoms): 128 to 254 s each on 16 vCPUs (AMD EPYC, Intel Xeon)."]}